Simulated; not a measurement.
{"material": "amorphous Ge₃₂As₂₀Se₂₈Te₂₀", "nominal_atomic_percent": {"As": 20.0, "Ge": 32.0, "Se": 28.0, "Te": 20.0}, "how_its_cells_were_made": "A learned potential (a NEP) cooled 6 melts of about 100 atoms (starting temperature 1200 K) at 0.7 K/ps, under 0.3 GPa, and another, PET-MAD, annealed them. VASP, in r²SCAN+rVV10 without spin, then relaxed each glass's atoms and volume at 0 K. The melts were cooled under a load, which was chosen to bring six trial glasses near their measured densities. So fast a quench leaves more disorder than a real glass has, and the composition may really crystallise or unmix.", "cell": "Number 1 of 6. One cell's values scatter about the glass's.", "atoms_in_the_cell": {"As": 20, "Ge": 32, "Se": 28, "Te": 20}, "structure": {"method": "A learned potential's quench, last relaxed in r²SCAN+rVV10 by our DFT code.", "cubic_cell_side_angstrom": 14.247, "positions_angstrom": {"As": [[1.22, 5.16, 13.09], [12.49, 6.54, 9.5], [5.98, 13.99, 13.08], [1.99, 10.13, 2.57], [12.83, 13.73, 11.95], [12.18, 2.71, 0.28], [12.17, 10.87, 9.81], [3.12, 7.86, 12.25], [3.4, 6.0, 1.99], [4.18, 13.74, 6.3], [12.36, 0.5, 1.47], [5.5, 13.06, 10.82], [0.87, 8.28, 8.77], [3.66, 10.01, 11.27], [4.68, 11.54, 7.39], [5.94, 10.38, 5.56], [11.3, 6.41, 7.23], [0.37, 3.22, 0.28], [13.8, 13.41, 14.18], [11.2, 4.78, 10.63]], "Ge": [[11.76, 1.72, 12.31], [2.46, 12.65, 2.47], [10.93, 12.47, 12.81], [8.31, 11.13, 5.69], [13.47, 7.87, 2.48], [8.35, 0.13, 12.56], [3.03, 13.19, 11.21], [7.42, 10.32, 12.0], [2.3, 8.07, 6.7], [6.49, 4.01, 9.07], [6.25, 3.04, 2.86], [7.12, 6.56, 4.01], [6.25, 0.79, 5.73], [10.53, 13.8, 6.65], [13.83, 5.41, 2.01], [9.76, 9.14, 12.49], [6.3, 7.22, 9.96], [4.47, 6.98, 8.27], [11.71, 11.67, 6.06], [5.87, 10.64, 2.55], [0.6, 13.49, 3.97], [11.77, 5.39, 13.04], [12.09, 2.63, 6.44], [1.59, 10.25, 9.98], [9.97, 6.65, 1.83], [13.19, 5.86, 5.77], [5.5, 0.94, 9.62], [6.22, 8.48, 7.08], [2.55, 6.97, 9.97], [1.26, 0.92, 13.87], [8.07, 0.23, 4.04], [1.2, 2.4, 5.1]], "Se": [[12.92, 3.05, 10.68], [7.98, 7.17, 6.16], [13.36, 11.04, 7.75], [11.22, 8.61, 2.61], [12.3, 4.79, 3.85], [10.22, 9.79, 6.13], [3.64, 1.0, 8.16], [0.01, 1.33, 2.84], [4.77, 2.29, 4.57], [10.36, 4.24, 7.21], [2.1, 1.08, 11.63], [8.09, 5.64, 9.7], [13.91, 10.45, 11.4], [7.13, 9.33, 9.15], [8.37, 12.91, 7.29], [9.78, 6.92, 13.45], [7.38, 1.14, 1.95], [0.26, 9.57, 1.07], [3.11, 0.15, 0.91], [9.81, 13.87, 0.16], [4.69, 12.69, 3.36], [7.77, 7.84, 2.16], [11.34, 10.37, 13.81], [13.77, 6.84, 12.95], [2.87, 11.57, 12.95], [1.99, 12.47, 9.18], [1.63, 5.1, 3.36], [10.21, 1.11, 4.8]], "Te": [[1.53, 4.63, 10.5], [9.25, 2.36, 11.64], [7.54, 1.75, 8.03], [8.25, 4.22, 3.96], [5.48, 2.95, 11.26], [0.59, 0.14, 6.41], [3.97, 9.25, 1.21], [12.96, 11.67, 3.76], [0.3, 4.03, 7.15], [14.15, 8.25, 5.18], [8.81, 12.11, 3.33], [10.71, 8.5, 9.92], [9.07, 12.3, 10.93], [6.8, 11.76, 14.24], [4.9, 4.03, 0.91], [2.66, 10.62, 5.96], [5.64, 7.09, 12.48], [11.63, 0.88, 8.55], [4.85, 4.67, 7.2], [4.53, 6.51, 4.31]]}}, "density": {"method": "The volume that VASP's r²SCAN+rVV10 gave after the learned potential's quench.", "known_error": "It was about 4% under the measured density in 32 chalcogenide glasses and films.", "g_per_cm3": 4.93}, "thermal_conductivity": {"method": "Calculated by the harmonic theory of Allen and Feldman, in r²SCAN+rVV10 without spin, by our plane-wave PAW DFT code. That relaxed the cell's atoms again at its volume, to 0.003 eV/Å, and found its force constants by perturbation theory, at 300 eV and Γ. They were interpolated to 4×4×4 wavevectors, with the long-ranged forces of the Born charges. A mode's diffusivity sums its couplings to the others by the heat flux, and we gave that sum's delta function a Gaussian's standard deviation of 0.38 meV, which is four spacings of the lower half of the modes. The modes have Bose–Einstein statistics, and the structure is frozen at every temperature. Anharmonicity, the long free paths of sound waves, any electrons' heat and a film's interfaces are left out.", "known_error": "It usually reads low, and it failed its check on changes. For about 35 chalcogenide glasses and films at room temperature, it gave a median of about 0.75 of the measured value, and 0.6 to 1.15 for eight in ten. Most bulk selenides read about 0.7, as did Ge₂Sb₂Te₅, the best-measured film, while one laboratory's films and two Te-rich glasses mostly read high. It followed the changes among bulk Ge–Ga–Se glasses, but among like tellurides it did worse than assuming none. Other temperatures are unchecked, and many such glasses soften or crystallise below 600 K.", "at_300_k_w_per_m_k": 0.159, "along_x_y_and_z_at_300_k_w_per_m_k": [0.155, 0.188, 0.135], "by_temperature_w_per_m_k": {"100 K": 0.144, "150 K": 0.153, "200 K": 0.156, "250 K": 0.158, "300 K": 0.159, "400 K": 0.16, "500 K": 0.161, "600 K": 0.161}}, "dielectric_response": {"method": "Perturbation theory in r²SCAN+rVV10 by our DFT code, on one shifted k-point, with the ions' part from the harmonic modes at Γ. One soft mode can dominate that part in a cell.", "known_error": "These weren't checked against measurements, and defect levels in a quenched cell's gap can inflate them. In 99 chalcogenide cells the electronic constant was a median 6% above that of a method in VASP, and the static one 9%. In this cell, the program warned that the k-points may be too few for this response.", "electronic_dielectric_constant": 13.1, "static_dielectric_constant": 18.8, "mean_born_charges_e": {"As": 0.47, "Ge": 2.02, "Se": -1.81, "Te": -1.17}}, "run_times": ["r²SCAN+rVV10 relaxation, perturbation theory with a field and Allen–Feldman sums in our DFT code (100 atoms): 945 s on 16 vCPUs (AMD EPYC)."]}